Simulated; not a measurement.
{"formula": "Zr2Mo3Mn", "space_group": "R-3m", "property": "orbital make-up of the electronic states", "method": {"name": "r²SCAN, with Löwdin's projections of the states", "program": "our DFT code", "known_error": "In our tests on 61 crystals, our DFT code and VASP agreed within 0.05 eV on a centre and 1 point on a share nine times in ten, but another choice of orbitals often changes a share by 10 to 60% of itself, and typically moves a centre by 0.1 eV, or by 0.3 for an early metal's d and 0.7 for a metal's p."}, "notes": ["Our DFT code projects the states on free atoms' orbitals, made orthogonal by Löwdin's method, and our own script averages over energy, so counts and shares are approximate.", "A shell's centre is the mean energy of the middle 80% of its filled states, over all its element's atoms, and its marks are the means around their 10% and 90% points. Its count includes its share of the bonds, so a formally empty shell has one too.", "Energies are from the Fermi level, and states are counted down to −12 eV, or −17 for Zr 4d and Mo 4d. A shell may have gaps between its marks, so its centre is a mean and needn't be a level. Weight in a distant band can pull a mark far out, and the centre too.", "Densities of states are of both spins, and are converged to about 5%, except beside narrow peaks and in dips. Those at the Fermi level are averaged over about 0.1 eV, so beside a steep edge they take in its tail.", "The rest of the states lies in shells that aren't named, such as most elements' outer s, or in no orbital, as between the atoms. Most metals' empty p shells aren't projected on, so their neighbours' counts and shares take in part of that weight.", "The remaining notes are on the crystal's structure and ground state.", "r²SCAN can give a metal moments that are too large, or that the real one lacks, and can choose the wrong order."], "structure": {"cell": {"a": 5.256, "c": 13.33}, "sites": [["Zr", "6c", 0, 0, 0.375], ["Mo", "9d", 0.5, 0, 0.5], ["Mn", "3a", 0, 0, 0]], "relaxed_in": "r²SCAN", "starting_structure": "a calculated one from the Alexandria database"}, "values": {"filled_shells": {"Zr 4d": {"electrons_per_atom": 3.0, "centre_eV": -1.81, "lower_mark_eV": -3.8, "upper_mark_eV": -0.5}, "Mo 4d": {"electrons_per_atom": 5.3, "centre_eV": -2.29, "lower_mark_eV": -4.0, "upper_mark_eV": -0.8}, "Mn 3d": {"electrons_per_atom": 5.6, "centre_eV": -2.68, "lower_mark_eV": -3.9, "upper_mark_eV": -1.0}}, "states_at_the_fermi_level_per_eV_per_atom": 0.7, "mean_states_per_eV_per_atom_in_ranges_from_the_fermi_level": {"−1.5 to 0 eV": 1.03, "−0.3 to 0 eV": 0.61, "0 to 0.3 eV": 0.85, "0 to 1.5 eV": 0.95}, "shares_at_the_fermi_level_percent": {"Mo 4d": 40, "Zr 4d": 34, "Mn 3d": 13, "the rest": 13}, "states_at_the_fermi_level_per_eV_per_atom_of_its_element": {"Zr 4d": 0.7, "Mo 4d": 0.55, "Mn 3d": 0.56}}, "ground_state": {"method": "r²SCAN", "program": "our DFT code", "energy_above_hull_meV_per_atom": 25, "magnetic_order": "antiferromagnetic"}, "notes_on_the_results": {"notes": ["Within 1.5 eV of the Fermi level the density of states, per eV and atom and averaged over about 0.1 eV, is highest (1.44) at the lower end of that range. Within 1.5 eV of the Fermi level it is lowest (0.59) at −0.15 eV."]}, "run_times": {"this_property": ["Our DFT code, r²SCAN single point with density of states (12 atoms, 8×8×8 k-mesh, 15×15×15 k-mesh for the density of states, spin-polarised): 62 s on 16 vCPUs (AMD EPYC)."]}}